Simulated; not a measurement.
{"formula": "TiFe", "space_group": "Pm-3m", "property": "sound speeds, the Debye temperature, and rough estimates of the thermal conductivity", "method": {"name": "Christoffel's equation for sound, starting from the crystal as relaxed in PBEsol", "program": "dft", "run_in": "PBEsol", "by_quantity": ["Debye temperature, longitudinal speed of sound, transverse speed of sound: PBEsol, from the elastic constants"], "in_general": "The elastic constants, from strained cells in the ground state's own method, give the speeds and the Debye temperature. Cahill's model gives the conductivity of a glass, and Slack's formula a rough one for the crystal, with no scattering calculated and the anharmonicity guessed from Poisson's ratio. In our test on 51 measured crystals, with r²SCAN's elastic constants, Slack's was typically off by a factor of 2.6, either way. The ground state's own program gives the stresses. Our own scripts fit the elastic constants to them, and apply the published formulas."}, "values": {"longitudinal_sound_speed_of_a_polycrystal_in_km/s": 7.09, "shear_sound_speed_of_a_polycrystal_in_km/s": 3.86, "Debye_mean_of_the_sound_speeds_in_km/s": 4.26, "highest_sound_speed_in_any_direction_in_km/s": 7.76, "lowest_sound_speed_in_any_direction_in_km/s": 3.36, "acoustic_impedance_of_a_polycrystal_in_MRayl": 49.2, "Debye_temperature_from_the_elastic_constants_in_K": 548, "least_lattice_thermal_conductivity_at_300_K_by_Cahill's_model_in_W/(m_K)": 1.24, "lattice_thermal_conductivity_at_300_K_by_Slack's_formula_in_W/(m_K)": null}, "structure": {"cell": {"a": 2.916}, "sites": [["Ti", "1a", 0, 0, 0], ["Fe", "1b", 0.5, 0.5, 0.5]], "relaxed_in": "PBEsol", "starting_structure": "a measured one from the Crystallography Open Database"}, "notes_on_the_results": {"notes": ["Sound, from the elastic constants by the DFT code's PBEsol: in a polycrystal 7.09 km/s lengthwise and 3.86 in shear, from a bulk modulus of 211 GPa, a shear modulus of 103 GPa and a density of 6.94 g/cm³. Its acoustic impedance is 49.2 MRayl.", "The three waves' speeds in km/s are 7.76, 3.36 and 3.36 along a. Over all directions they range from 3.36 to 7.76.", "Debye temperature: 548 K, from a mean speed of 4.26 km/s, which is over the single crystal's directions and weights the slowest waves most.", "Cahill's model gives 1.24 W/(m K) at 300 K for the conductivity that its lattice would have as a glass, which is roughly the least that it could have.", "In PBEsol it is a metal, whose electrons carry and scatter heat, so Slack's estimate is left out."]}, "run_times": {"this_calculation": ["PBEsol relaxation in a fixed cell for the elastic constants, 2 runs (2 atoms, 28×28×28 k-mesh, 1 step): 7 to 20 s each on 16 vCPUs (Intel Xeon)."]}}